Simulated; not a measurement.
{"formula": "LaAg(CO3)2", "space_group": "C2/c", "property": "refractive index and optical absorption", "method": {"name": "r²SCAN by independent particles, moved to HSE06's gap, without excitons, local fields, phonons or spin–orbit coupling", "program": "dft", "known_error": "In our tests on 54 crystals with direct gaps over 1.2 eV, it missed the refractive index measured below the gap by 3% on average, while Abbe numbers were about a quarter too high, and absorption near the edge was often only half the measured."}, "notes": ["Local fields, which are strong in a molecule or a molecular ion, would lower the index most along its bonds, and can halve the birefringence, though they hardly changed a carbonate's. r²SCAN misplaces the f levels of La, so the transitions from or to them are unreliable.", "The remaining notes are on the crystal's structure and ground state.", "r²SCAN puts Cu's and Ag's filled d levels too high, so such a compound's gap is typically 0.8 to 1.5 eV too narrow, and can close."], "values": {"refractive_index_at_long_wavelengths": 1.74, "electronic_permittivity": 3.02, "refractive_index_at_589_nm": 1.76, "refractive_index_at_589_nm_by_polarisation": {"along b": 1.69, "along c": 1.77, "perpendicular to the bc plane": 1.82}, "birefringence_at_long_wavelengths": 0.115, "birefringence_at_589_nm": 0.122, "abbe_number": 48, "onset_of_direct_absorption_at_1_per_μm_eV": 5.51, "onset_above_band_gap_eV": 0.55, "onset_of_direct_absorption_at_10_per_μm_eV": 6.7, "direct_absorption_at_589_nm_per_μm": 0, "efficiency_of_an_ideal_solar_cell_0.5_μm_thick_by_direct_absorption_percent": 0.0}, "structure": {"cell": {"a": 10.209, "b": 8.422, "c": 7.611, "beta": 122.92}, "sites": [["Ag", "4e", 0, 0.0685, 0.25], ["La", "4e", 0, 0.5995, 0.25], ["C", "8f", 0.2433, 0.3719, 0.2931], ["O", "8f", 0.1013, 0.3781, 0.1309], ["O", "8f", 0.151, 0.1992, 0.7146], ["O", "8f", 0.2312, 0.0546, 0.5424]], "relaxed_in": "r²SCAN", "starting_structure": "a calculated one from the Alexandria database"}, "ground_state": {"method": "r²SCAN", "program": "dft", "energy_above_hull_meV_per_atom": 34, "magnetic_order": "none"}, "notes_on_the_results": {"notes": ["Every transition is moved up by 1.30 eV, which makes the least direct gap 4.99 eV, as in HSE06. The band gap in HSE06 is 4.95 eV, and without phonons nothing is absorbed between the two.", "The transition across r²SCAN's least direct gap, at Γ, is forbidden or nearly so: its Kane energy 2|p|²/m is under 0.01 eV. The first transition at that point whose mean Kane energy is 1 eV or more lies 1.92 eV higher.", "Direct absorption that is under 1 per μm, but can still matter in a thick piece, begins at the least direct gap of 4.99 eV.", "Some polarisation reaches 1 per μm at 5.39 eV, and at 5.77 eV all of them do, a spread of 0.39 eV. The first polarisation lies at 24° from c and the last nearly perpendicular to the bc plane, 71° apart.", "Up to 12 eV, the mean ε₂, smoothed, has peaks of 0.41 at 6.0 eV, 4.4 at 8.4 eV and 4.2 at 9.4 eV.", "The onsets share the error of HSE06's gap. In our tests on crystals other than halides to which it gave 4 to 6 eV, HSE06 missed 14 measured band gaps by 0.4 eV on average, nearly always too narrow, and 28 edges of absorption by as much, either way."]}, "run_times": {"this_property": ["HSE06 single point with band energies (20 atoms, 3×3×3 k-mesh, bands at 5 k-points): 18 s on 16 vCPUs (AMD EPYC).", "r²SCAN single point with independent-particle optics, 2 runs (20 atoms, 75 k-points): 29 s (1 k-point for the optics, 59 empty bands) and 8.7 min (84 empty bands) on 4 vCPUs (AMD EPYC).", "Together these used 41 vCPU-minutes."]}}